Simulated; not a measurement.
{"formula": "LaCr4N4", "space_group": "I4/m", "property": "altermagnetism and spin splitting", "method": {"name": "r²SCAN", "program": "The DFT code and BoltzTraP2 26.3.1", "known_error": "Its classing of a given order agreed with a second analysis for all 137 antiferromagnets in our tests, and r²SCAN overstated the largest splitting by 40% in the one metal that we set against photoemission (Yang et al., arXiv:2405.12575)."}, "notes": ["These values belong to the calculated collinear order, which may well not be the real one, and another order would have others.", "In the calculated order, spins are opposed in all of the Cr–Cr pairs at 2.76 Å and in none at 3.00 Å. The real crystal's pattern can be another.", "The remaining notes are on the crystal's structure and ground state.", "r²SCAN can give a metal moments that are too large, or that the real one lacks, and can choose the wrong order.", "r²SCAN puts the magnetic metals Cr, Fe and Co too low in energy beside many of their compounds, so this crystal's energy above the hull may be too high."], "structure": {"cell": {"a": 8.032, "c": 3.122}, "sites": [["La", "2a", 0, 0, 0], ["Cr", "8h", 0.1637, 0.384, 0], ["N", "8h", 0.2636, 0.6094, 0]], "relaxed_in": "r²SCAN", "starting_structure": "a calculated one, made by putting other elements into a structure from the Materials Project or the Crystallography Open Database and relaxing it with the learned potential PET-OMat"}, "values": {"is_altermagnet": true, "largest_spin_moment_within_a_sphere_μB": 2.08, "wave_type": "d", "mean_splitting_in_the_top_1_eV_of_filled_states_eV": 0.113, "mean_splitting_in_the_bottom_1_eV_of_empty_states_eV": 0.15, "largest_splitting_in_those_filled_states_eV": 0.552, "largest_spin_polarisation_of_a_current_percent": 16, "is_clearly_below_other_sorts_of_order": null, "best_other_order_less_best_altermagnet_meV_per_magnetic_atom": 35}, "ground_state": {"method": "r²SCAN", "program": "dft", "energy_above_hull_meV_per_atom": 76, "magnetic_order": "antiferromagnetic"}, "notes_on_the_results": {"notes": ["It is an altermagnet, of d-wave type. No translation or inversion takes one spin's atoms to the other's, but a fourfold rotation does. So the two spins' bands are split, with a sign that changes across two surfaces through Γ. Of the orders that were searched, the best that isn't an altermagnet lies 35 meV per Cr higher. That compares the best order of each sort on the structure and k-points of the search's rougher runs, and so leaves out what each gains by relaxing. An order that alternates from cell to cell is no altermagnet. For each of the 3 distinct ways to double the cell, the one that is most like this order was also run, with no atom moved from this order's own relaxed structure. The lowest of those, which alternates across the (110) planes, lies 35 meV per Cr higher. The energy that is given for the best other order counts the lowest of the doubled cells too.", "The splittings leave out spin–orbit coupling, and are between each band and the same band of the other spin at its k-point. A mean splitting is over a mesh of 1,009 k-points that is skewed to keep off the planes where symmetry allows no splitting. The largest splitting found in the top 1 eV of the filled states is 0.55 eV, between −0.71 and −0.15 eV from the Fermi level, at the zone-boundary point k = (0.5, 0.5, 0). Bands are paired in order of energy, which understates a splitting where they cross. By BoltzTraP2, at 300 K and with one relaxation time for both spins, a current is polarised by up to 16%, one way roughly along [0 1 0] and the other way roughly along [1 0 0]. Here k is in the reciprocal axes of the conventional cell."]}, "run_times": {"this_property": ["r²SCAN single point with band energies (9 atoms, 1,029 k-points, bands at 504 k-points, spin-polarised): 23 s on 16 vCPUs (AMD EPYC).", "BoltzTraP2, band interpolation and Boltzmann transport for one spin (9 atoms, 5 bands, 574 irreducible k-points): 5 s on 16 vCPUs (AMD EPYC).", "r²SCAN single point, 4 runs (spin-polarised): from 11 s (9 atoms, 384 k-points) to 34 s (18 atoms, 192 k-points) on 16 vCPUs (AMD EPYC), summing to 70 s.", "Together these used 26 vCPU-minutes."]}}